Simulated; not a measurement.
{"material": "amorphous La₀.₉Y₀.₁O₁.₅ on 4H-SiC", "family": "amorphous insulators on GaN and silicon carbide", "design": {"channel": "4H-SiC", "host": "La", "guest": "Y", "share": 0.1, "nitrogen": 0}, "what": "one periodic stack of partly crystallised La₀.₉Y₀.₁O₁.₅ and 4H-SiC(0001), with two interfaces", "formula": "La31Y3C120H24O63Si120", "method": "Quenched from the melt with the learned potential PET-MAD, and partly relaxed in r²SCAN with the channel's inner planes held. The barriers use this stack's line-up, HSE06 edges for the channel, and dielectric-dependent PBE0 edges for the vibrating glass. The channel is two mirrored halves, whose backs are capped with hydrogen and face each other across a gap.", "check_against_measurements": {"summary": "Barriers for holes were compared with 18 photoemission values from three groups, mostly of simple oxides on GaN. A change of insulator within one group's values was 0.63 eV off, against 1.03 eV for predicting no change, but among the metal oxides alone it was hardly better than predicting no change. Barriers for electrons failed the same check (1.6 eV off, no better than no change), and oxynitrides, the interface's own dipole and the other properties are unchecked.", "properties": {"barrier for holes": {"bar": "missed, with an error in a change of 0.63 eV, where 0.5 was allowed and predicting no change gives 1.03", "least_change_taken_as_resolved": "0.65 eV"}}, "failed": {"barrier for electrons": "an error in a change of 1.63 eV, against a bar of 0.50 and 1.60 for predicting no change"}}, "known_limit": "Against 12 measured cases on GaN and SiC, ten of this method's conduction edges were within about 0.8 eV, as often high as low. MgO's was about 3 eV too low, and that of an oxide of Al and Ti 1.5 eV too high. So a change in the barrier for electrons between insulators was no better than predicting none.", "caveats": ["By our own rule, a cell is partly crystallised if its cations' strongest Bragg peak is over half a perfect crystal's. Glassy ones have 0.15 to 0.4 of it, and some lie between.", "The hybrid's gaps of these glasses can miss those of real films by about 2 eV either way. Silica's is 9.9 eV against a measured 8.9 (Afanas'ev and Stesmans, 2000), and MgO's barriers on GaN are 2.3 eV for holes and 0.1 for electrons, against a measured 1.2 and 2.8 (Supardan and colleagues, 2019)."], "caution": "Some of these results are doubtful; see the notes after them.", "quench_ps": 14.1, "partly_crystallised": true, "strongest_bragg_peak_of_the_cations": 0.668, "barriers_ev": {"electrons": 0.337, "holes": 1.653}, "r2scan_gap_at_one_k_point_ev": 1.803, "largest_force_left_ev_angstrom": 0.362, "structure_from_learned_potential": {"lattice_angstrom": [[9.228, 5.328, 0.0], [-9.228, 5.328, 0.0], [0.0, 0.0, 46.225]], "sites_fractional": [["Si", 0.0002, 0.5021, 0.5937], ["Si", 0.1672, 0.8374, 0.5957], ["Si", 0.9998, 0.0025, 0.5936], ["Si", 0.1696, 0.3387, 0.5937], ["Si", 0.3369, 0.6723, 0.5931], ["Si", 0.3332, 0.1723, 0.5939], ["Si", 0.5051, 0.511, 0.5919], ["Si", 0.6701, 0.8364, 0.5894], ["Si", 0.5025, 0.0017, 0.5936], ["Si", 0.6598, 0.3319, 0.5928], ["Si", 0.835, 0.6666, 0.5935], ["Si", 0.8314, 0.1691, 0.5937], ["C", 0.1675, 0.6707, 0.5804], ["C", 0.3345, 0.0034, 0.5808], ["C", 0.1663, 0.1697, 0.5799], ["C", 0.3344, 0.5046, 0.5791], ["C", 0.5015, 0.8363, 0.5785], ["C", 0.4977, 0.338, 0.579], ["C", 0.6726, 0.6712, 0.578], ["C", 0.8359, 0.0052, 0.5789], ["C", 0.6657, 0.1681, 0.5792], ["C", 0.8319, 0.4988, 0.5796], ["C", 0.0014, 0.8356, 0.5802], ["C", 0.0008, 0.3355, 0.58], ["Si", 0.1666, 0.6676, 0.5391], ["Si", 0.3332, 0.0004, 0.5393], ["Si", 0.1666, 0.1672, 0.5388], ["Si", 0.333, 0.5004, 0.5385], ["Si", 0.5003, 0.8338, 0.538], ["Si", 0.4993, 0.3338, 0.5385], ["Si", 0.668, 0.6674, 0.5377], ["Si", 0.8338, 0.0008, 0.5382], ["Si", 0.6664, 0.1669, 0.5386], ["Si", 0.8331, 0.4996, 0.5388], ["Si", 0.0006, 0.8337, 0.5391], ["Si", 0.0001, 0.3337, 0.5389], ["C", 0.1667, 0.5, 0.5249], ["C", 0.3333, 0.8333, 0.5249], ["C", 0.1667, 1.0, 0.5249], ["C", 0.3333, 0.3333, 0.5249], ["C", 0.5, 0.6667, 0.5249], ["C", 0.5, 0.1667, 0.5249], ["C", 0.6667, 0.5, 0.5249], ["C", 0.8333, 0.8333, 0.5249], ["C", 0.6667, 1.0, 0.5249], ["C", 0.8333, 0.3333, 0.5249], ["C", 0.0, 0.6667, 0.5249], ["C", 0.0, 0.1667, 0.5249], ["Si", 0.1667, 0.5, 0.4839], ["Si", 0.3333, 0.8333, 0.4839], ["Si", 0.1667, 1.0, 0.4839], ["Si", 0.3333, 0.3333, 0.4839], ["Si", 0.5, 0.6667, 0.4839], ["Si", 0.5, 0.1667, 0.4839], ["Si", 0.6667, 0.5, 0.4839], ["Si", 0.8333, 0.8333, 0.4839], ["Si", 0.6667, 1.0, 0.4839], ["Si", 0.8333, 0.3333, 0.4839], ["Si", 0.0, 0.6667, 0.4839], ["Si", 0.0, 0.1667, 0.4839], ["C", 0.1667, 0.6667, 0.4703], ["C", 0.3333, 0.0, 0.4703], ["C", 0.1667, 0.1667, 0.4703], ["C", 0.3333, 0.5, 0.4703], ["C", 0.5, 0.8333, 0.4703], ["C", 0.5, 0.3333, 0.4703], ["C", 0.6667, 0.6667, 0.4703], ["C", 0.8333, 0.0, 0.4703], ["C", 0.6667, 0.1667, 0.4703], ["C", 0.8333, 0.5, 0.4703], ["C", 0.0, 0.8333, 0.4703], ["C", 0.0, 0.3333, 0.4703], ["Si", 0.1667, 0.6667, 0.4294], ["Si", 0.3333, 0.0, 0.4294], ["Si", 0.1667, 0.1667, 0.4294], ["Si", 0.3333, 0.5, 0.4294], ["Si", 0.5, 0.8333, 0.4294], ["Si", 0.5, 0.3333, 0.4294], ["Si", 0.6667, 0.6667, 0.4294], ["Si", 0.8333, 0.0, 0.4294], ["Si", 0.6667, 0.1667, 0.4294], ["Si", 0.8333, 0.5, 0.4294], ["Si", 0.0, 0.8333, 0.4294], ["Si", 0.0, 0.3333, 0.4294], ["C", 1.0, 0.5, 0.4159], ["C", 0.1667, 0.8333, 0.4159], ["C", 0.0, 0.0, 0.4159], ["C", 0.1667, 0.3333, 0.4159], ["C", 0.3333, 0.6667, 0.4159], ["C", 0.3333, 0.1667, 0.4159], ["C", 0.5, 0.5, 0.4159], ["C", 0.6667, 0.8333, 0.4159], ["C", 0.5, 1.0, 0.4159], ["C", 0.6667, 0.3333, 0.4159], ["C", 0.8333, 0.6667, 0.4159], ["C", 0.8333, 0.1667, 0.4159], ["Si", 1.0, 0.5, 0.375], ["Si", 0.1667, 0.8333, 0.375], ["Si", 0.0, 0.0, 0.375], ["Si", 0.1667, 0.3333, 0.375], ["Si", 0.3333, 0.6667, 0.375], ["Si", 0.3333, 0.1667, 0.375], ["Si", 0.5, 0.5, 0.375], ["Si", 0.6667, 0.8333, 0.375], ["Si", 0.5, 1.0, 0.375], ["Si", 0.6667, 0.3333, 0.375], ["Si", 0.8333, 0.6667, 0.375], ["Si", 0.8333, 0.1667, 0.375], ["C", 0.1667, 0.6667, 0.3613], ["C", 0.3333, 0.0, 0.3613], ["C", 0.1667, 0.1667, 0.3613], ["C", 0.3333, 0.5, 0.3613], ["C", 0.5, 0.8333, 0.3613], ["C", 0.5, 0.3333, 0.3613], ["C", 0.6667, 0.6667, 0.3613], ["C", 0.8333, 0.0, 0.3613], ["C", 0.6667, 0.1667, 0.3613], ["C", 0.8333, 0.5, 0.3613], ["C", 0.0, 0.8333, 0.3613], ["C", 0.0, 0.3333, 0.3613], ["H", 0.1667, 0.6667, 0.3382], ["H", 0.3333, 0.0, 0.3382], ["H", 0.1667, 0.1667, 0.3382], ["H", 0.3333, 0.5, 0.3382], ["H", 0.5, 0.8333, 0.3382], ["H", 0.5, 0.3333, 0.3382], ["H", 0.6667, 0.6667, 0.3382], ["H", 0.8333, 0.0, 0.3382], ["H", 0.6667, 0.1667, 0.3382], ["H", 0.8333, 0.5, 0.3382], ["H", 0.0, 0.8333, 0.3382], ["H", 0.0, 0.3333, 0.3382], ["Si", 0.0039, 0.4971, 0.9997], ["Si", 0.1602, 0.8284, 0.9997], ["Si", 0.9964, 0.9961, 0.0002], ["Si", 0.1694, 0.3307, 0.9986], ["Si", 0.3337, 0.6733, 0.9991], ["Si", 0.3319, 0.1618, 0.9971], ["Si", 0.5023, 0.5065, 0.9964], ["Si", 0.6655, 0.8424, 0.0009], ["Si", 0.5012, 0.0015, 0.0015], ["Si", 0.6746, 0.334, 0.9963], ["Si", 0.8325, 0.6669, 0.9999], ["Si", 0.8365, 0.1671, 0.0063], ["C", 0.1657, 0.666, 0.0138], ["C", 0.3307, 0.9972, 0.0131], ["C", 0.167, 0.1642, 0.0128], ["C", 0.3339, 0.5021, 0.0119], ["C", 0.4986, 0.835, 0.0148], ["C", 0.5026, 0.3346, 0.0097], ["C", 0.6665, 0.6709, 0.0125], ["C", 0.8346, 0.9998, 0.0156], ["C", 0.6683, 0.1687, 0.0144], ["C", 0.8357, 0.5, 0.0126], ["C", 0.9978, 0.8318, 0.0141], ["C", 0.0052, 0.3336, 0.0143], ["Si", 0.1665, 0.6667, 0.0544], ["Si", 0.3323, 0.9995, 0.0541], ["Si", 0.1674, 0.1664, 0.0538], ["Si", 0.3337, 0.5003, 0.0534], ["Si", 0.4992, 0.833, 0.0549], ["Si", 0.5006, 0.3338, 0.0526], ["Si", 0.6661, 0.6669, 0.0538], ["Si", 0.8336, 0.9997, 0.0557], ["Si", 0.6669, 0.1675, 0.0551], ["Si", 0.8334, 0.4999, 0.0538], ["Si", 0.9998, 0.8329, 0.0546], ["Si", 0.0014, 0.3337, 0.0551], ["C", 0.1667, 0.5, 0.068], ["C", 0.3333, 0.8333, 0.068], ["C", 0.1667, 1.0, 0.068], ["C", 0.3333, 0.3333, 0.068], ["C", 0.5, 0.6667, 0.068], ["C", 0.5, 0.1667, 0.068], ["C", 0.6667, 0.5, 0.068], ["C", 0.8333, 0.8333, 0.068], ["C", 0.6667, 1.0, 0.068], ["C", 0.8333, 0.3333, 0.068], ["C", 0.0, 0.6667, 0.068], ["C", 0.0, 0.1667, 0.068], ["Si", 0.1667, 0.5, 0.1089], ["Si", 0.3333, 0.8333, 0.1089], ["Si", 0.1667, 1.0, 0.1089], ["Si", 0.3333, 0.3333, 0.1089], ["Si", 0.5, 0.6667, 0.1089], ["Si", 0.5, 0.1667, 0.1089], ["Si", 0.6667, 0.5, 0.1089], ["Si", 0.8333, 0.8333, 0.1089], ["Si", 0.6667, 1.0, 0.1089], ["Si", 0.8333, 0.3333, 0.1089], ["Si", 0.0, 0.6667, 0.1089], ["Si", 0.0, 0.1667, 0.1089], ["C", 0.1667, 0.6667, 0.1226], ["C", 0.3333, 0.0, 0.1226], ["C", 0.1667, 0.1667, 0.1226], ["C", 0.3333, 0.5, 0.1226], ["C", 0.5, 0.8333, 0.1226], ["C", 0.5, 0.3333, 0.1226], ["C", 0.6667, 0.6667, 0.1226], ["C", 0.8333, 0.0, 0.1226], ["C", 0.6667, 0.1667, 0.1226], ["C", 0.8333, 0.5, 0.1226], ["C", 0.0, 0.8333, 0.1226], ["C", 0.0, 0.3333, 0.1226], ["Si", 0.1667, 0.6667, 0.1634], ["Si", 0.3333, 0.0, 0.1634], ["Si", 0.1667, 0.1667, 0.1634], ["Si", 0.3333, 0.5, 0.1634], ["Si", 0.5, 0.8333, 0.1634], ["Si", 0.5, 0.3333, 0.1634], ["Si", 0.6667, 0.6667, 0.1634], ["Si", 0.8333, 0.0, 0.1634], ["Si", 0.6667, 0.1667, 0.1634], ["Si", 0.8333, 0.5, 0.1634], ["Si", 0.0, 0.8333, 0.1634], ["Si", 0.0, 0.3333, 0.1634], ["C", 1.0, 0.5, 0.1769], ["C", 0.1667, 0.8333, 0.1769], ["C", 0.0, 0.0, 0.1769], ["C", 0.1667, 0.3333, 0.1769], ["C", 0.3333, 0.6667, 0.1769], ["C", 0.3333, 0.1667, 0.1769], ["C", 0.5, 0.5, 0.1769], ["C", 0.6667, 0.8333, 0.1769], ["C", 0.5, 1.0, 0.1769], ["C", 0.6667, 0.3333, 0.1769], ["C", 0.8333, 0.6667, 0.1769], ["C", 0.8333, 0.1667, 0.1769], ["Si", 1.0, 0.5, 0.2179], ["Si", 0.1667, 0.8333, 0.2179], ["Si", 0.0, 0.0, 0.2179], ["Si", 0.1667, 0.3333, 0.2179], ["Si", 0.3333, 0.6667, 0.2179], ["Si", 0.3333, 0.1667, 0.2179], ["Si", 0.5, 0.5, 0.2179], ["Si", 0.6667, 0.8333, 0.2179], ["Si", 0.5, 1.0, 0.2179], ["Si", 0.6667, 0.3333, 0.2179], ["Si", 0.8333, 0.6667, 0.2179], ["Si", 0.8333, 0.1667, 0.2179], ["C", 0.1667, 0.6667, 0.2315], ["C", 0.3333, 0.0, 0.2315], ["C", 0.1667, 0.1667, 0.2315], ["C", 0.3333, 0.5, 0.2315], ["C", 0.5, 0.8333, 0.2315], ["C", 0.5, 0.3333, 0.2315], ["C", 0.6667, 0.6667, 0.2315], ["C", 0.8333, 0.0, 0.2315], ["C", 0.6667, 0.1667, 0.2315], ["C", 0.8333, 0.5, 0.2315], ["C", 0.0, 0.8333, 0.2315], ["C", 0.0, 0.3333, 0.2315], ["H", 0.1667, 0.6667, 0.2547], ["H", 0.3333, 0.0, 0.2547], ["H", 0.1667, 0.1667, 0.2547], ["H", 0.3333, 0.5, 0.2547], ["H", 0.5, 0.8333, 0.2547], ["H", 0.5, 0.3333, 0.2547], ["H", 0.6667, 0.6667, 0.2547], ["H", 0.8333, 0.0, 0.2547], ["H", 0.6667, 0.1667, 0.2547], ["H", 0.8333, 0.5, 0.2547], ["H", 0.0, 0.8333, 0.2547], ["H", 0.0, 0.3333, 0.2547], ["La", 0.6847, 0.5876, 0.7331], ["O", 0.5631, 0.0374, 0.9071], ["O", 0.7328, 0.3632, 0.8716], ["La", 0.9749, 0.4423, 0.8573], ["O", 0.0562, 0.9955, 0.8448], ["O", 0.6715, 0.8823, 0.9666], ["La", 0.8359, 0.9849, 0.7361], ["O", 0.4975, 0.9503, 0.6935], ["La", 0.3939, 0.7198, 0.73], ["La", 0.1328, 0.1246, 0.9308], ["O", 0.5227, 0.5428, 0.6262], ["O", 0.1406, 0.813, 0.9644], ["O", 0.4627, 0.2482, 0.7611], ["O", 0.2235, 0.5215, 0.8466], ["La", 0.7397, 0.7803, 0.9328], ["O", 0.8305, 0.6675, 0.9645], ["La", 0.8272, 0.9763, 0.862], ["O", 0.4759, 0.2606, 0.694], ["La", 0.9594, 0.8283, 0.6645], ["Y", 0.4101, 0.74, 0.8578], ["La", 0.2185, 0.2716, 0.8554], ["O", 0.8408, 0.9866, 0.7952], ["O", 0.5274, 0.6666, 0.8955], ["O", 0.553, 0.1501, 0.8131], ["La", 0.4089, 0.3896, 0.6609], ["O", 0.3034, 0.8702, 0.8418], ["O", 0.421, 0.5085, 0.7467], ["O", 0.5172, 0.0168, 0.9667], ["La", 0.8903, 0.7947, 0.8026], ["La", 0.3396, 0.9308, 0.9323], ["O", 0.3521, 0.6871, 0.6281], ["O", 0.5058, 0.9902, 0.6287], ["O", 0.1654, 0.9727, 0.6971], ["La", 0.564, 0.1489, 0.729], ["O", 0.7044, 0.7312, 0.8384], ["O", 0.1659, 0.8453, 0.6313], ["O", 0.9193, 0.3355, 0.6865], ["O", 0.9625, 0.4301, 0.8046], ["La", 0.7221, 0.365, 0.79], ["O", 0.8254, 0.1621, 0.6286], ["O", 0.2396, 0.2694, 0.7971], ["O", 0.7027, 0.3229, 0.9621], ["O", 0.7767, 0.4291, 0.7406], ["Y", 0.1143, 0.8453, 0.8682], ["O", 0.0426, 0.2225, 0.7441], ["La", 0.1908, 0.5486, 0.6634], ["La", 0.1278, 0.8143, 0.7361], ["O", 0.8897, 0.7349, 0.8982], ["O", 0.9003, 0.8073, 0.7467], ["La", 0.0006, 0.2307, 0.7953], ["O", 0.6877, 0.5662, 0.7853], ["O", 0.7978, 0.6185, 0.6893], ["La", 0.4536, 0.5187, 0.7993], ["O", 0.9716, 0.9818, 0.9656], ["La", 0.323, 0.0806, 0.7965], ["La", 0.9871, 0.4173, 0.7327], ["Y", 0.1718, 0.6758, 0.8054], ["O", 0.1785, 0.3482, 0.6293], ["O", 0.139, 0.6467, 0.7029], ["O", 0.6366, 0.3195, 0.6276], ["O", 0.5075, 0.5323, 0.9613], ["O", 0.2097, 0.3263, 0.9016], ["O", 0.3373, 0.6962, 0.9643], ["O", 0.1699, 0.6209, 0.7596], ["O", 0.1269, 0.8471, 0.7872], ["O", 0.8576, 0.021, 0.912], ["La", 0.5277, 0.1266, 0.8648], ["O", 0.4114, 0.7157, 0.8082], ["O", 0.9672, 0.221, 0.8471], ["O", 0.0011, 0.5023, 0.6292], ["O", 0.4392, 0.6451, 0.6842], ["O", 0.315, 0.1369, 0.9621], ["O", 0.0158, 0.4838, 0.965], ["La", 0.3601, 0.0262, 0.6625], ["O", 0.8343, 0.6575, 0.6285], ["O", 0.3958, 0.9499, 0.7572], ["O", 0.1697, 0.3226, 0.9633], ["La", 0.9843, 0.1768, 0.6628], ["O", 0.9914, 0.0031, 0.6288], ["La", 0.6664, 0.5571, 0.8695], ["La", 0.584, 0.8461, 0.6572], ["La", 0.5946, 0.9535, 0.795], ["O", 0.4656, 0.3882, 0.8423], ["O", 0.8211, 0.9436, 0.6846], ["La", 0.7355, 0.1291, 0.9415], ["O", 0.6142, 0.8223, 0.7515], ["O", 0.2739, 0.0471, 0.8946], ["O", 0.7537, 0.1693, 0.7619], ["O", 0.2079, 0.3437, 0.6895], ["O", 0.3318, 0.1808, 0.6294], ["O", 0.6078, 0.9581, 0.848], ["La", 0.9725, 0.6171, 0.9338], ["La", 0.3279, 0.5297, 0.9315], ["O", 0.1764, 0.7117, 0.901], ["La", 0.801, 0.4401, 0.6608], ["La", 0.2796, 0.2756, 0.7327], ["O", 0.9855, 0.6578, 0.8377]]}, "structure_after_r2scan": {"lattice_angstrom": [[9.228, 5.328, 0.0], [-9.228, 5.328, 0.0], [0.0, 0.0, 46.225]], "sites_fractional": [["Si", 0.0006, 0.5013, 0.5942], ["Si", 0.1657, 0.8348, 0.5952], ["Si", 0.0009, 0.997, 0.5937], ["Si", 0.1663, 0.3362, 0.5937], ["Si", 0.3352, 0.6703, 0.593], ["Si", 0.3348, 0.1739, 0.5949], ["Si", 0.4996, 0.5083, 0.5912], ["Si", 0.669, 0.8352, 0.5833], ["Si", 0.5043, 0.0041, 0.5939], ["Si", 0.6633, 0.3368, 0.594], ["Si", 0.8337, 0.6663, 0.5924], ["Si", 0.8331, 0.1714, 0.5943], ["C", 0.1675, 0.6695, 0.5804], ["C", 0.3348, 0.0033, 0.5813], ["C", 0.1657, 0.1675, 0.5805], ["C", 0.331, 0.5026, 0.5788], ["C", 0.5015, 0.8363, 0.5787], ["C", 0.4993, 0.3387, 0.5795], ["C", 0.6696, 0.6691, 0.5773], ["C", 0.836, 0.0042, 0.5797], ["C", 0.6672, 0.1705, 0.58], ["C", 0.8334, 0.4999, 0.5797], ["C", 0.0007, 0.8333, 0.5793], ["C", 0.9997, 0.3349, 0.5798], ["Si", 0.1661, 0.6666, 0.5392], ["Si", 0.3334, 0.001, 0.5396], ["Si", 0.1669, 0.1666, 0.5392], ["Si", 0.3316, 0.4995, 0.5384], ["Si", 0.4993, 0.8336, 0.5373], ["Si", 0.4993, 0.3336, 0.5388], ["Si", 0.6673, 0.6662, 0.5368], ["Si", 0.8348, 0.0016, 0.5377], ["Si", 0.6669, 0.1682, 0.5391], ["Si", 0.8338, 0.4995, 0.5389], ["Si", 0.0011, 0.8333, 0.5388], ["Si", 0.9996, 0.334, 0.539], ["C", 0.1667, 0.5, 0.5249], ["C", 0.3333, 0.8333, 0.5249], ["C", 0.1667, 1.0, 0.5249], ["C", 0.3333, 0.3333, 0.5249], ["C", 0.5, 0.6667, 0.5249], ["C", 0.5, 0.1667, 0.5249], ["C", 0.6667, 0.5, 0.5249], ["C", 0.8333, 0.8333, 0.5249], ["C", 0.6667, 1.0, 0.5249], ["C", 0.8333, 0.3333, 0.5249], ["C", 0.0, 0.6667, 0.5249], ["C", 0.0, 0.1667, 0.5249], ["Si", 0.1667, 0.5, 0.4839], ["Si", 0.3333, 0.8333, 0.4839], ["Si", 0.1667, 1.0, 0.4839], ["Si", 0.3333, 0.3333, 0.4839], ["Si", 0.5, 0.6667, 0.4839], ["Si", 0.5, 0.1667, 0.4839], ["Si", 0.6667, 0.5, 0.4839], ["Si", 0.8333, 0.8333, 0.4839], ["Si", 0.6667, 1.0, 0.4839], ["Si", 0.8333, 0.3333, 0.4839], ["Si", 0.0, 0.6667, 0.4839], ["Si", 0.0, 0.1667, 0.4839], ["C", 0.1667, 0.6667, 0.4703], ["C", 0.3333, 0.0, 0.4703], ["C", 0.1667, 0.1667, 0.4703], ["C", 0.3333, 0.5, 0.4703], ["C", 0.5, 0.8333, 0.4703], ["C", 0.5, 0.3333, 0.4703], ["C", 0.6667, 0.6667, 0.4703], ["C", 0.8333, 0.0, 0.4703], ["C", 0.6667, 0.1667, 0.4703], ["C", 0.8333, 0.5, 0.4703], ["C", 0.0, 0.8333, 0.4703], ["C", 0.0, 0.3333, 0.4703], ["Si", 0.1667, 0.6667, 0.4294], ["Si", 0.3333, 0.0, 0.4294], ["Si", 0.1667, 0.1667, 0.4294], ["Si", 0.3333, 0.5, 0.4294], ["Si", 0.5, 0.8333, 0.4294], ["Si", 0.5, 0.3333, 0.4294], ["Si", 0.6667, 0.6667, 0.4294], ["Si", 0.8333, 0.0, 0.4294], ["Si", 0.6667, 0.1667, 0.4294], ["Si", 0.8333, 0.5, 0.4294], ["Si", 0.0, 0.8333, 0.4294], ["Si", 0.0, 0.3333, 0.4294], ["C", 1.0, 0.5, 0.4159], ["C", 0.1667, 0.8333, 0.4159], ["C", 0.0, 0.0, 0.4159], ["C", 0.1667, 0.3333, 0.4159], ["C", 0.3333, 0.6667, 0.4159], ["C", 0.3333, 0.1667, 0.4159], ["C", 0.5, 0.5, 0.4159], ["C", 0.6667, 0.8333, 0.4159], ["C", 0.5, 1.0, 0.4159], ["C", 0.6667, 0.3333, 0.4159], ["C", 0.8333, 0.6667, 0.4159], ["C", 0.8333, 0.1667, 0.4159], ["Si", 1.0, 0.5, 0.375], ["Si", 0.1667, 0.8333, 0.375], ["Si", 0.0, 0.0, 0.375], ["Si", 0.1667, 0.3333, 0.375], ["Si", 0.3333, 0.6667, 0.375], ["Si", 0.3333, 0.1667, 0.375], ["Si", 0.5, 0.5, 0.375], ["Si", 0.6667, 0.8333, 0.375], ["Si", 0.5, 1.0, 0.375], ["Si", 0.6667, 0.3333, 0.375], ["Si", 0.8333, 0.6667, 0.375], ["Si", 0.8333, 0.1667, 0.375], ["C", 0.1667, 0.6667, 0.3613], ["C", 0.3333, 0.0, 0.3613], ["C", 0.1667, 0.1667, 0.3613], ["C", 0.3333, 0.5, 0.3613], ["C", 0.5, 0.8333, 0.3613], ["C", 0.5, 0.3333, 0.3613], ["C", 0.6667, 0.6667, 0.3613], ["C", 0.8333, 0.0, 0.3613], ["C", 0.6667, 0.1667, 0.3613], ["C", 0.8333, 0.5, 0.3613], ["C", 0.0, 0.8333, 0.3613], ["C", 0.0, 0.3333, 0.3613], ["H", 0.1667, 0.6667, 0.3382], ["H", 0.3333, 0.0, 0.3382], ["H", 0.1667, 0.1667, 0.3382], ["H", 0.3333, 0.5, 0.3382], ["H", 0.5, 0.8333, 0.3382], ["H", 0.5, 0.3333, 0.3382], ["H", 0.6667, 0.6667, 0.3382], ["H", 0.8333, 0.0, 0.3382], ["H", 0.6667, 0.1667, 0.3382], ["H", 0.8333, 0.5, 0.3382], ["H", 0.0, 0.8333, 0.3382], ["H", 0.0, 0.3333, 0.3382], ["Si", 0.0072, 0.4983, 1.0], ["Si", 0.1559, 0.8249, 0.9995], ["Si", 0.9965, 0.9976, 0.001], ["Si", 0.1673, 0.3267, 0.9989], ["Si", 0.3334, 0.6734, 0.9992], ["Si", 0.3308, 0.1588, 0.9968], ["Si", 0.4973, 0.5029, 0.9961], ["Si", 0.6637, 0.8375, 0.0005], ["Si", 0.4992, 0.9988, 0.0014], ["Si", 0.6771, 0.3352, 0.9956], ["Si", 0.8297, 0.6666, 0.9998], ["Si", 0.8341, 0.1665, 0.0102], ["C", 0.1662, 0.6659, 0.0142], ["C", 0.3293, 0.9947, 0.0127], ["C", 0.1679, 0.1634, 0.0132], ["C", 0.3308, 0.5001, 0.0117], ["C", 0.4992, 0.8341, 0.0147], ["C", 0.5023, 0.3327, 0.0089], ["C", 0.6632, 0.6674, 0.0126], ["C", 0.8318, 0.9989, 0.0155], ["C", 0.6668, 0.1681, 0.014], ["C", 0.8372, 0.5007, 0.0122], ["C", 0.9956, 0.8315, 0.014], ["C", 0.0031, 0.3313, 0.0142], ["Si", 0.1666, 0.6671, 0.0544], ["Si", 0.3316, 0.9983, 0.0538], ["Si", 0.1681, 0.1663, 0.0539], ["Si", 0.3333, 0.4999, 0.0533], ["Si", 0.4989, 0.8324, 0.0547], ["Si", 0.5007, 0.3338, 0.0522], ["Si", 0.6651, 0.6661, 0.0537], ["Si", 0.833, 0.9989, 0.0561], ["Si", 0.6658, 0.1672, 0.0554], ["Si", 0.8338, 0.5005, 0.0535], ["Si", 0.9997, 0.8328, 0.0544], ["Si", 0.0017, 0.334, 0.0555], ["C", 0.1667, 0.5, 0.068], ["C", 0.3333, 0.8333, 0.068], ["C", 0.1667, 1.0, 0.068], ["C", 0.3333, 0.3333, 0.068], ["C", 0.5, 0.6667, 0.068], ["C", 0.5, 0.1667, 0.068], ["C", 0.6667, 0.5, 0.068], ["C", 0.8333, 0.8333, 0.068], ["C", 0.6667, 1.0, 0.068], ["C", 0.8333, 0.3333, 0.068], ["C", 0.0, 0.6667, 0.068], ["C", 0.0, 0.1667, 0.068], ["Si", 0.1667, 0.5, 0.1089], ["Si", 0.3333, 0.8333, 0.1089], ["Si", 0.1667, 1.0, 0.1089], ["Si", 0.3333, 0.3333, 0.1089], ["Si", 0.5, 0.6667, 0.1089], ["Si", 0.5, 0.1667, 0.1089], ["Si", 0.6667, 0.5, 0.1089], ["Si", 0.8333, 0.8333, 0.1089], ["Si", 0.6667, 1.0, 0.1089], ["Si", 0.8333, 0.3333, 0.1089], ["Si", 0.0, 0.6667, 0.1089], ["Si", 0.0, 0.1667, 0.1089], ["C", 0.1667, 0.6667, 0.1226], ["C", 0.3333, 0.0, 0.1226], ["C", 0.1667, 0.1667, 0.1226], ["C", 0.3333, 0.5, 0.1226], ["C", 0.5, 0.8333, 0.1226], ["C", 0.5, 0.3333, 0.1226], ["C", 0.6667, 0.6667, 0.1226], ["C", 0.8333, 0.0, 0.1226], ["C", 0.6667, 0.1667, 0.1226], ["C", 0.8333, 0.5, 0.1226], ["C", 0.0, 0.8333, 0.1226], ["C", 0.0, 0.3333, 0.1226], ["Si", 0.1667, 0.6667, 0.1634], ["Si", 0.3333, 0.0, 0.1634], ["Si", 0.1667, 0.1667, 0.1634], ["Si", 0.3333, 0.5, 0.1634], ["Si", 0.5, 0.8333, 0.1634], ["Si", 0.5, 0.3333, 0.1634], ["Si", 0.6667, 0.6667, 0.1634], ["Si", 0.8333, 0.0, 0.1634], ["Si", 0.6667, 0.1667, 0.1634], ["Si", 0.8333, 0.5, 0.1634], ["Si", 0.0, 0.8333, 0.1634], ["Si", 0.0, 0.3333, 0.1634], ["C", 1.0, 0.5, 0.1769], ["C", 0.1667, 0.8333, 0.1769], ["C", 0.0, 0.0, 0.1769], ["C", 0.1667, 0.3333, 0.1769], ["C", 0.3333, 0.6667, 0.1769], ["C", 0.3333, 0.1667, 0.1769], ["C", 0.5, 0.5, 0.1769], ["C", 0.6667, 0.8333, 0.1769], ["C", 0.5, 1.0, 0.1769], ["C", 0.6667, 0.3333, 0.1769], ["C", 0.8333, 0.6667, 0.1769], ["C", 0.8333, 0.1667, 0.1769], ["Si", 1.0, 0.5, 0.2179], ["Si", 0.1667, 0.8333, 0.2179], ["Si", 0.0, 0.0, 0.2179], ["Si", 0.1667, 0.3333, 0.2179], ["Si", 0.3333, 0.6667, 0.2179], ["Si", 0.3333, 0.1667, 0.2179], ["Si", 0.5, 0.5, 0.2179], ["Si", 0.6667, 0.8333, 0.2179], ["Si", 0.5, 1.0, 0.2179], ["Si", 0.6667, 0.3333, 0.2179], ["Si", 0.8333, 0.6667, 0.2179], ["Si", 0.8333, 0.1667, 0.2179], ["C", 0.1667, 0.6667, 0.2315], ["C", 0.3333, 0.0, 0.2315], ["C", 0.1667, 0.1667, 0.2315], ["C", 0.3333, 0.5, 0.2315], ["C", 0.5, 0.8333, 0.2315], ["C", 0.5, 0.3333, 0.2315], ["C", 0.6667, 0.6667, 0.2315], ["C", 0.8333, 0.0, 0.2315], ["C", 0.6667, 0.1667, 0.2315], ["C", 0.8333, 0.5, 0.2315], ["C", 0.0, 0.8333, 0.2315], ["C", 0.0, 0.3333, 0.2315], ["H", 0.1667, 0.6667, 0.2547], ["H", 0.3333, 0.0, 0.2547], ["H", 0.1667, 0.1667, 0.2547], ["H", 0.3333, 0.5, 0.2547], ["H", 0.5, 0.8333, 0.2547], ["H", 0.5, 0.3333, 0.2547], ["H", 0.6667, 0.6667, 0.2547], ["H", 0.8333, 0.0, 0.2547], ["H", 0.6667, 0.1667, 0.2547], ["H", 0.8333, 0.5, 0.2547], ["H", 0.0, 0.8333, 0.2547], ["H", 0.0, 0.3333, 0.2547], ["La", 0.6971, 0.5338, 0.7361], ["O", 0.5519, 0.0078, 0.908], ["O", 0.7781, 0.3055, 0.8705], ["La", 0.031, 0.3852, 0.8628], ["O", 0.0576, 0.915, 0.8417], ["O", 0.671, 0.8699, 0.9659], ["La", 0.8685, 0.9384, 0.7338], ["O", 0.4767, 0.9167, 0.6908], ["La", 0.4186, 0.6573, 0.7355], ["La", 0.1212, 0.1083, 0.9321], ["O", 0.5116, 0.5468, 0.6252], ["O", 0.1288, 0.8022, 0.9644], ["O", 0.4249, 0.152, 0.7555], ["O", 0.2578, 0.4948, 0.8397], ["La", 0.6817, 0.7203, 0.9309], ["O", 0.8185, 0.6625, 0.9645], ["La", 0.839, 0.9173, 0.8618], ["O", 0.4822, 0.2234, 0.6931], ["La", 0.9474, 0.7844, 0.6642], ["Y", 0.4502, 0.6931, 0.8563], ["La", 0.2389, 0.1835, 0.8605], ["O", 0.8613, 0.9291, 0.7961], ["O", 0.4749, 0.6511, 0.901], ["O", 0.5793, 0.1038, 0.8095], ["La", 0.4952, 0.4219, 0.663], ["O", 0.3135, 0.8085, 0.841], ["O", 0.4448, 0.4506, 0.7483], ["O", 0.5173, 0.0163, 0.9665], ["La", 0.9202, 0.746, 0.8007], ["La", 0.3297, 0.9096, 0.9346], ["O", 0.3555, 0.6914, 0.6279], ["O", 0.5137, 0.9916, 0.6288], ["O", 0.1585, 0.951, 0.6985], ["La", 0.5809, 0.1004, 0.7279], ["O", 0.6299, 0.6463, 0.8407], ["O", 0.1587, 0.8372, 0.6307], ["O", 0.8599, 0.2318, 0.6919], ["O", 0.0024, 0.3823, 0.8036], ["La", 0.7668, 0.3188, 0.792], ["O", 0.8344, 0.1661, 0.6294], ["O", 0.2621, 0.2086, 0.8069], ["O", 0.7176, 0.3298, 0.9616], ["O", 0.7823, 0.3711, 0.7426], ["Y", 0.1263, 0.7804, 0.8667], ["O", 0.0701, 0.1658, 0.7463], ["La", 0.2107, 0.5342, 0.6626], ["La", 0.1452, 0.7646, 0.732], ["O", 0.8332, 0.6655, 0.8971], ["O", 0.9224, 0.7491, 0.7452], ["La", 0.0312, 0.1746, 0.7972], ["O", 0.7041, 0.5041, 0.7923], ["O", 0.7358, 0.5471, 0.6858], ["La", 0.4624, 0.4605, 0.8026], ["O", 0.9681, 0.9918, 0.9668], ["La", 0.3408, 0.0232, 0.796], ["La", 0.9962, 0.349, 0.7315], ["Y", 0.1977, 0.6154, 0.8022], ["O", 0.1676, 0.3427, 0.629], ["O", 0.0587, 0.5768, 0.6955], ["O", 0.6507, 0.3377, 0.6292], ["O", 0.4928, 0.5253, 0.9611], ["O", 0.172, 0.3029, 0.8981], ["O", 0.3388, 0.7018, 0.9644], ["O", 0.1754, 0.5689, 0.7535], ["O", 0.1464, 0.7901, 0.7846], ["O", 0.8381, 0.9776, 0.9098], ["La", 0.5633, 0.0918, 0.8621], ["O", 0.4224, 0.6571, 0.7941], ["O", 0.998, 0.1604, 0.848], ["O", 0.0029, 0.4994, 0.6297], ["O", 0.4543, 0.626, 0.6836], ["O", 0.3099, 0.1281, 0.9619], ["O", 0.032, 0.4853, 0.9655], ["La", 0.3538, 0.0159, 0.6609], ["O", 0.8172, 0.6587, 0.627], ["O", 0.438, 0.8896, 0.7564], ["O", 0.1591, 0.3094, 0.9637], ["La", 0.9958, 0.1531, 0.6616], ["O", 0.9887, 0.9827, 0.6288], ["La", 0.7209, 0.4995, 0.8599], ["La", 0.5842, 0.8398, 0.6584], ["La", 0.6207, 0.9024, 0.7922], ["O", 0.4877, 0.2947, 0.8499], ["O", 0.8273, 0.911, 0.6828], ["La", 0.7292, 0.0891, 0.9395], ["O", 0.6529, 0.7636, 0.7486], ["O", 0.2333, 0.9965, 0.8947], ["O", 0.7819, 0.1164, 0.7609], ["O", 0.1956, 0.3347, 0.6921], ["O", 0.3421, 0.1886, 0.6303], ["O", 0.6336, 0.9204, 0.8466], ["La", 0.9266, 0.5687, 0.9355], ["La", 0.2731, 0.5141, 0.9317], ["O", 0.1309, 0.6272, 0.9021], ["La", 0.8184, 0.3919, 0.6646], ["La", 0.2911, 0.2189, 0.7253], ["O", 0.9674, 0.5973, 0.8382]]}, "definitions": "The barrier for holes is the channel's valence edge less the insulator's, and that for electrons is the insulator's conduction edge less the channel's. By our own rule, the glass's valence edge passes over one filled level for every 20 anions, which in oxides usually puts it 0.2 to 0.7 eV under the highest, and with nitrogen can put it further. Its conduction edge passes over up to as many empty levels that are spread over fewer than ten atoms.", "notes_on_the_results": {"caveats": ["Half or more of this design's stacks partly crystallised, so its mean barriers aren't those of a wholly amorphous insulator."]}, "run_times": ["r²SCAN and HSE06 on the channel's crystal (8 atoms): 8 s on 16 vCPUs (Intel Xeon).", "melt, quench and vibrations of the glass with PET-MAD, 6 runs (95 atoms): 1,788 to 1,852 s each on 4 vCPUs (AMD EPYC).", "r²SCAN relaxation of the glass in the DFT code, 6 runs (95 atoms): 297 to 774 s each on 16 vCPUs (AMD EPYC, Intel Xeon).", "levels of the glass in the DFT code, once with HSE06 and twice with dielectric-dependent PBE0, 6 runs (95 atoms): 332 to 578 s each on 16 vCPUs (AMD EPYC, Intel Xeon).", "melt and quench of the insulator on the channel with PET-MAD, 10 runs (265 atoms): 1,187 to 1,265 s each on 16 vCPUs (AMD EPYC).", "r²SCAN relaxation of the stack in the DFT code, 10 runs (361 atoms): 265 to 736 s each on 16 vCPUs (AMD EPYC, Intel Xeon)."]}